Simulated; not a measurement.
{"formula": "W2CoRh", "space_group": "I4/mmm", "property": "orbital make-up of the electronic states", "method": {"name": "r²SCAN, with Löwdin's projections of the states", "program": "our DFT code", "known_error": "In our tests on 61 crystals, our DFT code and VASP agreed within 0.05 eV on a centre and 1 point on a share nine times in ten, but another choice of orbitals often changes a share by 10 to 60% of itself, and typically moves a centre by 0.1 eV, or by 0.3 for an early metal's d and 0.7 for a metal's p."}, "notes": ["Our DFT code projects the states on free atoms' orbitals, made orthogonal by Löwdin's method, and our own script averages over energy, so counts and shares are approximate.", "A shell's centre is the mean energy of the middle 80% of its filled states, over all its element's atoms, and its marks are the means around their 10% and 90% points. Its count includes its share of the bonds, so a formally empty shell has one too.", "Energies are from the Fermi level, and states are counted down to −12 eV, or −17 for W 5d. A shell may have gaps between its marks, so its centre is a mean and needn't be a level. Weight in a distant band can pull a mark far out, and the centre too.", "Densities of states are of both spins, and are converged to about 5%, except beside narrow peaks and in dips. Those at the Fermi level are averaged over about 0.1 eV, so beside a steep edge they take in its tail.", "The rest of the states lies in shells that aren't named, such as most elements' outer s, or in no orbital, as between the atoms. Most metals' empty p shells aren't projected on, so their neighbours' counts and shares take in part of that weight.", "These states are calculated without spin–orbit coupling, which would split W 5d.", "The remaining notes are on the crystal's structure and ground state.", "r²SCAN puts the magnetic metals Cr, Fe and Co too low in energy beside many of their compounds, so one that has been made can seem unstable, most of all where that element is among its competing phases.", "r²SCAN can give a metal moments that are too large, or that the real one lacks, and can choose the wrong order."], "structure": {"cell": {"a": 3.807, "c": 7.661}, "sites": [["W", "4d", 0, 0.5, 0.25], ["Co", "2a", 0, 0, 0], ["Rh", "2b", 0, 0, 0.5]], "relaxed_in": "r²SCAN", "starting_structure": "a calculated one from the Alexandria database"}, "values": {"filled_shells": {"W 5d": {"electrons_per_atom": 5.0, "centre_eV": -3.1, "lower_mark_eV": -5.6, "upper_mark_eV": -0.8}, "Co 3d": {"electrons_per_atom": 7.8, "centre_eV": -2.08, "lower_mark_eV": -4.3, "upper_mark_eV": -0.8}, "Rh 4d": {"electrons_per_atom": 8.2, "centre_eV": -3.51, "lower_mark_eV": -5.5, "upper_mark_eV": -1.2}}, "states_at_the_fermi_level_per_eV_per_atom": 0.51, "mean_states_per_eV_per_atom_in_ranges_from_the_fermi_level": {"−1.5 to 0 eV": 1.08, "−0.3 to 0 eV": 0.51, "0 to 0.3 eV": 0.5, "0 to 1.5 eV": 0.79}, "shares_at_the_fermi_level_percent": {"W 5d": 48, "Co 3d": 27, "Rh 4d": 17, "the rest": 8}, "states_at_the_fermi_level_per_eV_per_atom_of_its_element": {"W 5d": 0.49, "Co 3d": 0.55, "Rh 4d": 0.34}}, "ground_state": {"method": "r²SCAN", "program": "our DFT code", "energy_above_hull_meV_per_atom": 140, "magnetic_order": "antiferromagnetic"}, "notes_on_the_results": {"notes": ["Within 1.5 eV of the Fermi level the density of states, per eV and atom and averaged over about 0.1 eV, is highest (1.53) at −1.20 eV. Within 1.5 eV of the Fermi level it is lowest (0.47) at +0.15 eV."]}, "run_times": {"this_property": ["Our DFT code, r²SCAN single point with density of states (8 atoms, 405 k-points, 2,601-point k-mesh for the density of states, spin-polarised): 31 s on 16 vCPUs (Intel Xeon)."]}}